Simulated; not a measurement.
{"material": "amorphous Al₂Si₂O₇ on monolayer WS₂", "family": "amorphous insulators on monolayer channels", "design": {"channel": "WS2", "host": "Al", "guest": "Si", "share": 0.5, "nitrogen": 0}, "what": "one periodic stack of amorphous Al₂Si₂O₇ and monolayer WS₂, with two interfaces", "formula": "Al24W12H8O88S24Si24", "method": "A stack is periodic, with one perfect trigonal prismatic sheet of 12 formula units between the two faces of a film of the insulator. The film was melted and quenched alone by the learned potential PET-MAD, with every mass set to 25 u, and four hydrogens on each face, which extra anions balance (two H₂O in an oxide). Restraints kept it within 21 Å, the anions apart, and each hydrogen on an anion near its face. That potential, with D3's dispersion, laid the sheet on the film and set the stack's height. Then r²SCAN+rVV10 relaxed its atoms for up to about eight steps at Γ, and r²SCAN at one other k-point lined up the sheet and the film's middle by the potentials at their atoms. The insulator's edges are medians over 6 cells of the glass alone, which PET-MAD quenched and r²SCAN relaxed. They are from PBE0 with 1/ε∞ of exact exchange, in one snapshot of PET-MAD's zero-point and 300 K vibrations. The sheet is cut from the 2H crystal, as r²SCAN+rVV10 relaxes that. Its edges are the free sheet's in HSE06, each moved as spin–orbit coupling moves r²SCAN's. The code is our DFT code, but for the crystal, the spin–orbit shifts and the glass's ε∞, which are VASP's.", "check_against_measurements": {"summary": "This method failed its check, against 20 barriers for holes by photoemission on MoS₂ and WS₂ of one or more layers. A change of insulator was 1.31 eV off (root mean square), where 0.5 was allowed and predicting no change gives 1.28. The values were 1.0 eV off, and the worst, one each of TiO₂ and ZnO, 2.5 eV. Three changes of channel on silica were 0.95 eV off, against 0.57. Six conduction edges by internal photoemission were from 0.4 eV too low to 1.4 eV too high. These figures are from before hydrogen was tethered to the anions in the melt. The channel's gap, which the barrier for electrons subtracts, is unchecked, as are the density, the permittivity and the bonds.", "properties": {}}, "caveats": ["The barriers rest on the dipoles of the film's faces, which the potential and the assumed amount of hydrogen set, and the standard errors leave that out. The potential feels no long-range field, and nothing keeps a film unpolarised. So a stack's barriers are for the film's middle, between faces whose own can differ by 2 eV. An insulator that is grown on a sheet may meet it quite differently, and its screening of the sheet's gap isn't included.", "A stack has a gap if r²SCAN gives it over 0.3 eV at its one k-point. The others are averaged in, and the mean is unsound if they are the majority.", "By our own rule, a cell is partly crystallised if its cations' strongest Bragg peak is over half a perfect crystal's. Glassy ones have 0.15 to 0.4 of it, and some lie between.", "The hybrid's gaps of these glasses can miss those of real films by about 2 eV either way. Silica's is 9.9 eV against a measured 8.9 (Afanas'ev and Stesmans, 2000).", "The quick quench leaves defects in some films, such as molecules of water, or silicon with under four anions."], "against_photoemission": "This very pair wasn't compared. In the check's Al₂O₃ on monolayer WS₂, the barrier for holes is 0.32 eV above one group's measured value. In the check's SiO₂ on monolayer WS₂, the barrier for holes is 0.97 eV above one group's measured value. In the check's SiO₂ on multilayer WS₂, the insulator's conduction edge over the channel's valence edge is 0.59 eV above one group's measured value, and the barrier for holes is 0.85 eV above one group's measured value. This design may miss by another amount.", "this_stack": {"electron_barrier_ev": 2.923, "hole_barrier_ev": 3.542, "r2scan_gap_at_one_k_point_ev": 2.35}, "mean_of_all_stacks": {"electron_barrier_ev": 2.26, "hole_barrier_ev": 4.204, "percent_with_a_gap": 100.0}, "partly_crystallised": false, "strongest_bragg_peak_of_the_cations": 0.243, "closest_pair_across_without_hydrogen": {"atoms": "S–O", "angstrom": 3.02}, "hydrogens_on_no_anion": 0, "oxygens_with_two_or_more_hydrogens": 0, "silicons_with_under_four_anions": 0, "quench_ps": 14.1, "structure_from_learned_potential": {"lattice_angstrom": [[10.97, 0.0, 0.0], [-5.485, 9.5, 0.0], [0.0, 0.0, 27.373]], "sites_fractional": [["W", 0.1525, 0.6683, 0.0572], ["S", 0.8208, 0.3354, 0.9998], ["S", 0.819, 0.3352, 0.1141], ["W", 0.3191, 0.0014, 0.0565], ["S", 0.9871, 0.6685, 0.9995], ["S", 0.9859, 0.6694, 0.114], ["W", 0.1533, 0.1687, 0.0568], ["S", 0.82, 0.8358, 0.9995], ["S", 0.8187, 0.8348, 0.1131], ["W", 0.3197, 0.502, 0.0567], ["S", 0.9868, 0.1702, 0.0004], ["S", 0.9866, 0.1676, 0.1141], ["W", 0.4869, 0.8354, 0.0568], ["S", 0.1525, 0.5018, 1.0], ["S", 0.1539, 0.5027, 0.1143], ["W", 0.486, 0.3353, 0.0563], ["S", 0.1531, 0.0019, 0.9997], ["S", 0.1519, 0.001, 0.1132], ["W", 0.6521, 0.6683, 0.0563], ["S", 0.3193, 0.335, 0.9995], ["S", 0.3202, 0.3354, 0.1136], ["W", 0.8196, 0.0023, 0.0567], ["S", 0.4858, 0.6687, 0.9995], ["S", 0.4869, 0.6691, 0.1136], ["W", 0.6536, 0.1688, 0.0565], ["S", 0.3195, 0.8347, 0.9998], ["S", 0.3204, 0.8362, 0.1139], ["W", 0.8206, 0.5019, 0.0567], ["S", 0.4861, 0.1683, 0.9995], ["S", 0.4853, 0.168, 0.113], ["W", 0.986, 0.8344, 0.0565], ["S", 0.6535, 0.5016, 0.9995], ["S", 0.6529, 0.5023, 0.1131], ["W", 0.9866, 0.3359, 0.0575], ["S", 0.6532, 0.0018, 0.9995], ["S", 0.6535, 0.0027, 0.1133], ["Si", 0.2896, 0.2757, 0.4003], ["O", 0.8937, 0.1961, 0.5946], ["Al", 0.0842, 0.0432, 0.2347], ["O", 0.2568, 0.9694, 0.5977], ["O", 0.4249, 0.9409, 0.5309], ["Al", 0.0833, 0.382, 0.8169], ["Al", 0.2695, 0.1388, 0.5005], ["O", 0.5738, 0.7567, 0.8218], ["O", 0.417, 0.4029, 0.5994], ["O", 0.2634, 0.6673, 0.3666], ["Si", 0.3274, 0.5018, 0.4682], ["O", 0.6586, 0.9501, 0.5053], ["O", 0.7315, 0.8278, 0.4484], ["O", 0.4958, 0.3023, 0.8143], ["O", 0.1638, 0.4386, 0.3043], ["Si", 0.7225, 0.1843, 0.3168], ["O", 0.1869, 0.5073, 0.4594], ["O", 0.0196, 0.0672, 0.7205], ["O", 0.3085, 0.3891, 0.5111], ["O", 0.1635, 0.5839, 0.7169], ["Al", 0.6567, 0.4013, 0.7843], ["Si", 0.9509, 0.5578, 0.8344], ["O", 0.2285, 0.1723, 0.6579], ["O", 0.1392, 0.2179, 0.3681], ["Si", 0.5918, 0.0278, 0.5372], ["Si", 0.8768, 0.8275, 0.5792], ["O", 0.2902, 0.5749, 0.8196], ["O", 0.3782, 0.8237, 0.8492], ["O", 0.7116, 0.766, 0.5892], ["O", 0.8153, 0.7696, 0.7977], ["O", 0.7622, 0.3227, 0.2845], ["Si", 0.55, 0.3833, 0.613], ["O", 0.2044, 0.3524, 0.7146], ["O", 0.7574, 0.9945, 0.6644], ["Al", 0.1618, 0.0501, 0.6123], ["Si", 0.4146, 0.1796, 0.7756], ["Al", 0.082, 0.8176, 0.4621], ["O", 0.6615, 0.1889, 0.5206], ["O", 0.7811, 0.7554, 0.6854], ["O", 0.5616, 0.2397, 0.7371], ["Al", 0.31, 0.6107, 0.3087], ["O", 0.9743, 0.9457, 0.6251], ["O", 0.7339, 0.8263, 0.2784], ["O", 0.82, 0.6278, 0.4099], ["O", 0.9534, 0.6809, 0.8685], ["O", 0.0833, 0.2356, 0.8402], ["O", 0.3749, 0.0208, 0.7865], ["Si", 0.7668, 0.6001, 0.695], ["Si", 0.994, 0.0714, 0.8506], ["O", 0.1786, 0.7271, 0.5506], ["Si", 0.7329, 0.8552, 0.7996], ["O", 0.9214, 0.7096, 0.581], ["O", 0.3485, 0.9613, 0.3617], ["O", 0.5112, 0.2432, 0.6451], ["Al", 0.4185, 0.1585, 0.2341], ["O", 0.1936, 0.7692, 0.4296], ["O", 0.6425, 0.5267, 0.6483], ["Al", 0.3492, 0.9086, 0.7365], ["O", 0.8637, 0.1657, 0.3241], ["O", 0.6383, 0.3906, 0.5655], ["Al", 0.8465, 0.9864, 0.3097], ["O", 0.969, 0.8792, 0.2149], ["Al", 0.8322, 0.9699, 0.489], ["O", 0.4643, 0.6082, 0.2971], ["O", 0.6207, 0.0236, 0.5949], ["O", 0.4314, 1.0, 0.2213], ["O", 0.6671, 0.5472, 0.2858], ["O", 0.1871, 0.8468, 0.7129], ["O", 0.9197, 0.9245, 0.5319], ["Si", 0.854, 0.5336, 0.4438], ["O", 0.3603, 0.778, 0.2793], ["Al", 0.5792, 0.8783, 0.7054], ["O", 0.4821, 0.2115, 0.2928], ["O", 0.6644, 0.7042, 0.3624], ["Si", 0.2733, 0.342, 0.5669], ["Si", 0.4944, 0.9061, 0.2551], ["Si", 0.6141, 0.3057, 0.5131], ["O", 0.4758, 0.8628, 0.4194], ["O", 0.7157, 0.9088, 0.7469], ["O", 0.7986, 0.4337, 0.8184], ["Al", 0.0628, 0.2644, 0.3174], ["Al", 0.9975, 0.6214, 0.5531], ["Al", 0.1303, 0.5797, 0.4166], ["O", 0.2071, 0.1693, 0.5594], ["O", 0.4501, 0.2287, 0.5007], ["O", 0.002, 0.3507, 0.7615], ["Al", 0.4641, 0.1422, 0.3542], ["O", 0.0008, 0.891, 0.4302], ["Al", 0.6268, 0.6917, 0.6421], ["O", 0.8308, 0.9938, 0.8342], ["Si", 0.1794, 0.1934, 0.7102], ["O", 0.0151, 0.1088, 0.277], ["O", 0.0101, 0.3698, 0.6626], ["Si", 0.5738, 0.1753, 0.6833], ["O", 0.0181, 0.6726, 0.7853], ["O", 0.4306, 0.8079, 0.7555], ["Si", 0.4228, 0.7419, 0.8101], ["O", 0.5671, 0.8613, 0.2125], ["O", 0.7274, 0.2158, 0.6639], ["O", 0.1642, 0.3828, 0.5888], ["O", 0.9019, 0.9537, 0.3642], ["O", 0.6778, 0.5248, 0.7421], ["O", 0.2779, 0.1775, 0.7526], ["O", 0.203, 0.9502, 0.5043], ["O", 0.0721, 0.9853, 0.8213], ["Si", 0.335, 0.831, 0.3921], ["Si", 0.6289, 0.6652, 0.3067], ["Al", 0.884, 0.9465, 0.6838], ["O", 0.2079, 0.1572, 0.4438], ["O", 0.6371, 0.1812, 0.3645], ["Al", 0.9705, 0.7884, 0.8184], ["Si", 0.0971, 0.4169, 0.713], ["Al", 0.5656, 0.8091, 0.4578], ["O", 0.9499, 0.4845, 0.4146], ["O", 0.4058, 0.2485, 0.3782], ["O", 0.4984, 0.0035, 0.6948], ["O", 0.4575, 0.6487, 0.4829], ["Si", 0.2684, 0.8925, 0.5498], ["O", 0.5136, 0.7303, 0.6697], ["O", 0.6176, 0.0306, 0.2877], ["Al", 0.6416, 0.3815, 0.2768], ["Al", 0.0689, 0.6715, 0.7211], ["O", 0.7187, 0.4142, 0.4731], ["Al", 0.8125, 0.7822, 0.4006], ["O", 0.9632, 0.6444, 0.4885], ["O", 0.0066, 0.0338, 0.9068], ["O", 0.0452, 0.4911, 0.8523], ["O", 0.9674, 0.4617, 0.576], ["O", 0.5671, 0.322, 0.2142], ["O", 0.2548, 0.1239, 0.22], ["Si", 0.012, 0.3631, 0.6036], ["O", 0.9424, 0.1117, 0.4551], ["Si", 0.757, 0.112, 0.6284], ["Al", 0.0247, 0.0617, 0.4127], ["O", 0.9095, 0.6001, 0.6892], ["O", 0.3546, 0.4345, 0.4186], ["H", 0.6324, 0.8353, 0.2274], ["H", 0.5862, 0.3776, 0.1849], ["H", 0.3781, 0.9441, 0.1931], ["H", 0.8765, 0.8315, 0.2299], ["H", 0.131, 0.0372, 0.7931], ["H", 0.9255, 0.9573, 0.9222], ["H", 0.385, 0.9109, 0.8379], ["H", 0.2334, 0.5933, 0.8434]]}, "structure_after_r2scan": {"lattice_angstrom": [[10.97, 0.0, 0.0], [-5.485, 9.5, 0.0], [0.0, 0.0, 27.373]], "sites_fractional": [["W", 0.1388, 0.6716, 0.0557], ["S", 0.8071, 0.3392, 0.9979], ["S", 0.8055, 0.3385, 0.1129], ["W", 0.3056, 0.0047, 0.0554], ["S", 0.9732, 0.6718, 0.998], ["S", 0.9722, 0.672, 0.113], ["W", 0.1396, 0.1718, 0.0553], ["S", 0.8058, 0.8387, 0.9981], ["S", 0.8053, 0.8383, 0.1125], ["W", 0.3061, 0.5053, 0.0553], ["S", 0.9731, 0.1736, 0.9986], ["S", 0.9729, 0.1716, 0.113], ["W", 0.4734, 0.8388, 0.0555], ["S", 0.1389, 0.5054, 0.9983], ["S", 0.1399, 0.5054, 0.113], ["W", 0.4721, 0.3382, 0.055], ["S", 0.1402, 0.0049, 0.9982], ["S", 0.1383, 0.0043, 0.1124], ["W", 0.6385, 0.6719, 0.0551], ["S", 0.3055, 0.3383, 0.9978], ["S", 0.3061, 0.3386, 0.1127], ["W", 0.806, 0.0057, 0.0554], ["S", 0.4722, 0.672, 0.9978], ["S", 0.4725, 0.6716, 0.1127], ["W", 0.6398, 0.1722, 0.055], ["S", 0.3058, 0.8379, 0.9983], ["S", 0.3064, 0.8386, 0.1129], ["W", 0.8066, 0.5054, 0.0553], ["S", 0.4721, 0.1714, 0.9978], ["S", 0.4722, 0.1712, 0.1121], ["W", 0.9725, 0.838, 0.0553], ["S", 0.6395, 0.5051, 0.998], ["S", 0.6392, 0.5054, 0.1122], ["W", 0.9728, 0.3391, 0.0558], ["S", 0.6395, 0.0052, 0.9978], ["S", 0.64, 0.0067, 0.1124], ["Si", 0.2957, 0.2732, 0.4006], ["O", 0.897, 0.1962, 0.5956], ["Al", 0.0916, 0.0345, 0.236], ["O", 0.2645, 0.9733, 0.5975], ["O", 0.4294, 0.9404, 0.5303], ["Al", 0.086, 0.3839, 0.8177], ["Al", 0.2735, 0.1372, 0.5008], ["O", 0.5727, 0.758, 0.8235], ["O", 0.4206, 0.4027, 0.5994], ["O", 0.2684, 0.6649, 0.3662], ["Si", 0.3332, 0.5019, 0.4676], ["O", 0.6639, 0.9508, 0.5052], ["O", 0.7374, 0.8276, 0.4486], ["O", 0.4963, 0.3033, 0.8143], ["O", 0.1704, 0.4355, 0.3041], ["Si", 0.7298, 0.1814, 0.317], ["O", 0.1932, 0.5085, 0.4589], ["O", 0.0207, 0.0673, 0.7203], ["O", 0.3118, 0.3901, 0.5112], ["O", 0.1644, 0.5838, 0.7187], ["Al", 0.6567, 0.4018, 0.7843], ["Si", 0.95, 0.5579, 0.8348], ["O", 0.2313, 0.1724, 0.6583], ["O", 0.1469, 0.2152, 0.3677], ["Si", 0.5963, 0.0275, 0.537], ["Si", 0.881, 0.8285, 0.5786], ["O", 0.2895, 0.5715, 0.8208], ["O", 0.3707, 0.8176, 0.8494], ["O", 0.7164, 0.7675, 0.5895], ["O", 0.8135, 0.7705, 0.799], ["O", 0.7694, 0.3204, 0.2851], ["Si", 0.5537, 0.3836, 0.6132], ["O", 0.2069, 0.3525, 0.7153], ["O", 0.7602, 0.9929, 0.6643], ["Al", 0.167, 0.0515, 0.6122], ["Si", 0.416, 0.1796, 0.7759], ["Al", 0.0878, 0.8169, 0.4616], ["O", 0.6659, 0.1891, 0.5208], ["O", 0.7837, 0.7568, 0.6858], ["O", 0.5628, 0.2397, 0.7373], ["Al", 0.3164, 0.6079, 0.3084], ["O", 0.9793, 0.9454, 0.6248], ["O", 0.7401, 0.8232, 0.2786], ["O", 0.8275, 0.6293, 0.4104], ["O", 0.9504, 0.6792, 0.8692], ["O", 0.0842, 0.2366, 0.8412], ["O", 0.3778, 0.0216, 0.7873], ["Si", 0.7689, 0.6012, 0.6952], ["Si", 0.9925, 0.072, 0.8508], ["O", 0.1838, 0.7275, 0.5524], ["Si", 0.7313, 0.8565, 0.8004], ["O", 0.9256, 0.7106, 0.58], ["O", 0.3548, 0.9591, 0.3611], ["O", 0.5145, 0.2436, 0.6455], ["Al", 0.4264, 0.1577, 0.2351], ["O", 0.1981, 0.7678, 0.4289], ["O", 0.6464, 0.5278, 0.6481], ["Al", 0.3498, 0.9081, 0.7376], ["O", 0.8715, 0.1629, 0.3233], ["O", 0.6431, 0.3904, 0.5661], ["Al", 0.8536, 0.9834, 0.3091], ["O", 0.9759, 0.8717, 0.2157], ["Al", 0.838, 0.9722, 0.4882], ["O", 0.4707, 0.6056, 0.2969], ["O", 0.6233, 0.0238, 0.595], ["O", 0.4375, 0.9979, 0.2225], ["O", 0.6748, 0.5458, 0.2862], ["O", 0.188, 0.8474, 0.714], ["O", 0.9249, 0.9283, 0.5319], ["Si", 0.8596, 0.5332, 0.444], ["O", 0.3671, 0.7748, 0.2788], ["Al", 0.5784, 0.8759, 0.7058], ["O", 0.4899, 0.2109, 0.2939], ["O", 0.6682, 0.7011, 0.3629], ["Si", 0.2768, 0.3422, 0.5667], ["Si", 0.5018, 0.9041, 0.2551], ["Si", 0.6185, 0.306, 0.5135], ["O", 0.4807, 0.8606, 0.4192], ["O", 0.712, 0.9086, 0.748], ["O", 0.7984, 0.433, 0.8183], ["Al", 0.0701, 0.2606, 0.3166], ["Al", 0.0026, 0.6218, 0.5531], ["Al", 0.1347, 0.5779, 0.4157], ["O", 0.2113, 0.1696, 0.5593], ["O", 0.4541, 0.2288, 0.5016], ["O", 0.004, 0.3492, 0.7623], ["Al", 0.4722, 0.1402, 0.3548], ["O", 0.0071, 0.8921, 0.4308], ["Al", 0.629, 0.6925, 0.6419], ["O", 0.8296, 0.9972, 0.8339], ["Si", 0.1811, 0.1932, 0.7105], ["O", 0.0235, 0.1043, 0.2771], ["O", 0.0139, 0.371, 0.6632], ["Si", 0.5757, 0.1743, 0.6837], ["O", 0.0175, 0.674, 0.7861], ["O", 0.4288, 0.8052, 0.7561], ["Si", 0.4208, 0.7393, 0.8107], ["O", 0.5759, 0.8615, 0.2123], ["O", 0.7296, 0.2139, 0.6649], ["O", 0.1682, 0.382, 0.5899], ["O", 0.907, 0.9513, 0.3642], ["O", 0.6786, 0.5253, 0.7421], ["O", 0.278, 0.1753, 0.7531], ["O", 0.2069, 0.9486, 0.5046], ["O", 0.0707, 0.9859, 0.8218], ["Si", 0.3402, 0.8285, 0.3916], ["Si", 0.6354, 0.6631, 0.3069], ["Al", 0.8889, 0.9472, 0.6824], ["O", 0.2121, 0.1575, 0.4446], ["O", 0.645, 0.1776, 0.3651], ["Al", 0.9683, 0.7884, 0.8199], ["Si", 0.0992, 0.4169, 0.7139], ["Al", 0.5715, 0.8088, 0.4578], ["O", 0.9543, 0.4831, 0.4146], ["O", 0.4124, 0.244, 0.3801], ["O", 0.4996, 0.0026, 0.6958], ["O", 0.4645, 0.6477, 0.4827], ["Si", 0.2737, 0.8928, 0.5501], ["O", 0.5149, 0.7289, 0.6698], ["O", 0.6239, 0.028, 0.2882], ["Al", 0.6496, 0.3802, 0.2772], ["Al", 0.0699, 0.6719, 0.7222], ["O", 0.7236, 0.415, 0.4736], ["Al", 0.8179, 0.7823, 0.4006], ["O", 0.9707, 0.6441, 0.4884], ["O", 0.9993, 0.0256, 0.9062], ["O", 0.045, 0.492, 0.8525], ["O", 0.9712, 0.4619, 0.5765], ["O", 0.5748, 0.3204, 0.215], ["O", 0.2614, 0.1173, 0.2202], ["Si", 0.0157, 0.3632, 0.6043], ["O", 0.9457, 0.1124, 0.4534], ["Si", 0.7593, 0.111, 0.6289], ["Al", 0.0298, 0.0615, 0.4122], ["O", 0.9113, 0.6, 0.6897], ["O", 0.3595, 0.4327, 0.4184], ["H", 0.6396, 0.8335, 0.2272], ["H", 0.5858, 0.3798, 0.1874], ["H", 0.371, 0.9383, 0.1975], ["H", 0.8834, 0.8228, 0.2306], ["H", 0.1296, 0.036, 0.7934], ["H", 0.9118, 0.9647, 0.9226], ["H", 0.385, 0.9091, 0.8402], ["H", 0.2351, 0.5917, 0.8451]]}, "definitions": "The barrier for holes is the channel's valence edge less the insulator's, and that for electrons is the insulator's conduction edge less the channel's. By our own rule, the glass's valence edge passes over one filled level for every 20 anions, which in oxides usually puts it 0.2 to 0.7 eV under the highest, and with nitrogen can put it further. Its conduction edge passes over up to as many empty levels that are spread over fewer than ten atoms.", "run_times": ["r²SCAN and HSE06 on the channel in our DFT code, 2 runs (3 to 12 atoms): 22 to 28 s each on 16 vCPUs (AMD EPYC, Intel Xeon).", "melt, quench and vibrations of the glass with PET-MAD, 6 runs (121 atoms): 1,973 to 2,787 s each on 4 vCPUs (AMD EPYC).", "r²SCAN relaxation of the glass in our DFT code, 6 runs (121 atoms): 88 to 274 s each on 16 vCPUs (AMD EPYC).", "levels of the glass in our DFT code, once with HSE06 and twice with dielectric-dependent PBE0, 6 runs (121 atoms): 221 to 248 s each on 16 vCPUs (AMD EPYC).", "melt and quench of the film with PET-MAD, 16 runs (144 atoms): 880 to 1,830 s each on 4 vCPUs (AMD EPYC, Intel Xeon).", "relaxation of the sheet on the film with PET-MAD and D3, 16 runs (180 atoms): 445 to 787 s each on 4 vCPUs (AMD EPYC).", "r²SCAN+rVV10 relaxation of the stack in our DFT code, 16 runs (180 atoms): 59 to 213 s each on 16 vCPUs (AMD EPYC, Intel Xeon)."]}